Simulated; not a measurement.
{"formula": "Ba2MgGa3Sn4", "space_group": "P-4m2", "property": "Mössbauer parameters", "of": {"nucleus": "119Sn"}, "method": {"name": "r²SCAN", "program": "dft", "known_error": "In our tests its isomer shifts missed 27 measured ones by 0.12 mm/s on average, and its splittings were typically a quarter off, and too large for tin(II)."}, "notes": ["The parameters are for atoms at rest. Velocities are for the γ ray of 23.87 keV. The splitting has the sign of eQVzz, for the excited level's tabulated quadrupole moment Q of −132 mb (Stone, IAEA, INDC(NDS)-0833, 2021). A site's number counts its element's sites in the structure's order.", "The isomer shift is against CaSnO₃ or SnO₂, from the density at the nucleus by a straight line that is fitted to the measured shifts of 27 sites. How well it ranks similar crystals hasn't been tested.", "Spin–orbit coupling is left out, which can move the gradients at and beside Sn. In our tests it moved some heavy elements' by next to nothing, and Bi's in Bi₂Se₃ by over half.", "The remaining notes are on the crystal's structure and ground state.", "r²SCAN puts grey tin, the reference for Sn, about 0.1 eV per atom too far below white tin, the metal (against the real difference in Mehl et al., arXiv:2010.07168). So a metal's formation energy can be about 0.1 eV too high for each Sn atom, as our fit to measured intermetallics also finds, with a wide scatter. That changes its energy above the hull only where elemental Sn is a competing phase."], "values": {"sites": {"Sn1": {"isomer_shift_mm_per_s": 2.4, "quadrupole_splitting_mm_per_s": 1.44, "Vzz_1e21_V_per_m2": -17.4, "asymmetry": 0, "Vzz_axis": "along c"}, "Sn2": {"isomer_shift_mm_per_s": 2.4, "quadrupole_splitting_mm_per_s": 1.49, "Vzz_1e21_V_per_m2": -18.0, "asymmetry": 0, "Vzz_axis": "along c"}, "Sn3": {"isomer_shift_mm_per_s": 1.91, "quadrupole_splitting_mm_per_s": 1.37, "Vzz_1e21_V_per_m2": -16.0, "asymmetry": 0.47, "Vzz_axis": "at right angles to c"}}, "mean_isomer_shift_mm_per_s": 2.16}, "structure": {"cell": {"a": 5.059, "c": 10.882}, "sites": [["Ba", "2g", 0, 0.5, 0.2506], ["Mg", "1a", 0, 0, 0], ["Ga", "1b", 0.5, 0.5, 0], ["Ga", "2g", 0, 0.5, 0.6196], ["Sn", "1c", 0.5, 0.5, 0.5], ["Sn", "1d", 0, 0, 0.5], ["Sn", "2g", 0, 0.5, 0.8692]], "relaxed_in": "r²SCAN", "starting_structure": "a calculated one from the Alexandria database"}, "ground_state": {"method": "r²SCAN", "program": "dft", "energy_above_hull_meV_per_atom": 47, "magnetic_order": "none"}, "notes_on_the_results": {"notes": ["By Löwdin's projections, Sn1's valence shell holds 1.40 s and 2.51 p electrons, of which the p orbital along the axis of Vzz holds 0.99 electrons, and the two across it 0.76 each on average; Sn2's valence shell holds 1.40 s and 2.52 p electrons, of which the p orbital along the axis of Vzz holds 0.99 electrons, and the two across it 0.76 each on average; Sn3's valence shell holds 1.37 s and 3.15 p electrons, of which the p orbital along the axis of Vzz holds 1.30 electrons, and the two across it 0.92 each on average. These counts move charge from anions to cations, so they compare only between sites with like neighbours, and to about 0.03 electron. In our tests such counts followed large changes of a gradient, but not always those of about 10%. In a few test crystals an s electron was worth about +3.6 mm/s of shift, and a p electron −0.4."]}, "run_times": {"this_property": ["r²SCAN single point with electric field gradients (10 atoms, 1,440 k-points): 28 s on 16 vCPUs (AMD EPYC).", "r²SCAN single point with electric field gradients (10 atoms, 648 k-points): 49 s on 4 vCPUs (AMD EPYC).", "r²SCAN single point (10 atoms, 294 k-points): 37 s on 4 vCPUs (AMD EPYC).", "Together these used 13 vCPU-minutes."]}}